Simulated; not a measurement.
{"formula": "YFeAl11", "space_group": "C2/m", "property": "plasma frequency and Fermi velocity", "method": {"name": "r²SCAN", "program": "The DFT code and BoltzTraP2 26.3.1", "known_error": "In our tests on 28 metals, its plasma frequencies missed the measured ones by 13% in the median and were mostly too high, most of all in the magnets Fe and FeSn, at 1.7 and 2.6 times the measured."}, "notes": ["BoltzTraP2 interpolated the bands from 8096 irreducible k-points. The sums over the Fermi surface are at 300 K, without spin–orbit coupling. The plasma frequency is Drude's, unscreened. All electrons are taken to have one mean free path λ, which isn't calculated. Correlations that make electrons heavier are left out.", "These are the figures of the magnetic order that is given, and can change much with that order.", "The remaining notes are on the crystal's structure and ground state.", "r²SCAN puts the magnetic metals Cr, Fe and Co too low in energy beside many of their compounds, so one that has been made can seem unstable, most of all where that element is among its competing phases.", "r²SCAN can give a metal moments that are too large, or that the real one lacks, and can choose the wrong order."], "values": {"plasma_frequency_eV": 3.88, "rms_fermi_velocity_1e5_m_per_s": 4.99, "resistivity_times_mean_free_path_1e-16_ohm_m2": 18.1, "lowest_plasma_frequency_eV": 3.12, "highest_plasma_frequency_eV": 4.35, "resistivity_times_mean_free_path_along_best_axis_1e-16_ohm_m2": 15.0, "resistivity_times_mean_free_path_along_worst_axis_1e-16_ohm_m2": 25.6}, "structure": {"cell": {"a": 5.133, "b": 12.556, "c": 7.049, "beta": 110.1}, "sites": [["Y", "2a", 0, 0, 0], ["Fe", "2d", 0, 0.5, 0.5], ["Al", "2c", 0, 0, 0.5], ["Al", "4e", 0.25, 0.25, 0], ["Al", "8j", 0.1065, 0.3925, 0.2284], ["Al", "8j", 0.1909, 0.1727, 0.3604]], "relaxed_in": "r²SCAN", "starting_structure": "a calculated one from the Alexandria database"}, "ground_state": {"method": "r²SCAN", "program": "dft", "energy_above_hull_meV_per_atom": 59, "magnetic_order": "antiferromagnetic"}, "notes_on_the_results": {"notes": ["The plasma frequency is 4.35 eV at 19° from a, 4.07 at 19° from the normal to the ab plane and 3.12 along b, with a root mean square of 3.88. On their own k-mesh, these sums have 0.38 states per eV and atom at the Fermi level.", "The resistivity times λ is 15.0 × 10⁻¹⁶ Ω m² at 13° from a, 16.6 at 13° from the normal to the ab plane and 25.6 along b, with a harmonic mean of 18.1."]}, "run_times": {"this_property": ["r²SCAN single point with band energies, 30 runs (26 atoms, 216 k-points, spin-polarised): from 59 s (bands at 54 k-points) to 2.3 min (bands at 515 k-points) on 16 vCPUs (AMD EPYC), summing to 54 min.", "BoltzTraP2, band interpolation and Boltzmann transport, 5 runs (26 atoms): from 3 s (22 bands, 54 irreducible k-points) to 46 s (24 bands, 2,742 irreducible k-points) on 4 vCPUs (AMD EPYC), summing to 69 s.", "BoltzTraP2, band interpolation and Boltzmann transport (26 atoms, 24 bands, 8,096 irreducible k-points): 2.9 min on 32 vCPUs (AMD EPYC).", "Together these used 16 vCPU-hours."]}}